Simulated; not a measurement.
{"formula": "Fr3Lu(PO4)2", "space_group": "P-3m1", "property": "point defect", "of": {"defect": "O vacancy", "site": ["O", "2d", "1/3", "2/3", 0.8714]}, "method": {"name": "r²SCAN supercell at one k-point, searched from several starting structures in PBEsol, corrected for its size, and set against HSE06's band edges", "program": "VASP 6.6.1, with our DFT code for the band edges and the permittivity, and pydefect 0.10.1 for the correction", "known_error": "Seven anion vacancies' levels were 0.6 eV from measured ones on average; formation energies were 0.5 eV off for Schottky and Frenkel pairs, nearly all in halides, and a like calculation of neutral oxygen vacancies was 0.8 eV off."}, "notes": ["The remaining notes are on the crystal's structure and ground state.", "Nearly all the compounds of Fr from which the hull is built are copies of like elements' compounds, so a missing competing phase is likelier than usual.", "The gap in r²SCAN is typically 20 to 30% too narrow, by our tests."], "caution": "Some of these results are doubtful; see the notes after them.", "structure": {"cell": {"a": 5.768, "c": 8.76}, "sites": [["Fr", "1a", 0, 0, 0], ["Fr", "2d", "1/3", "2/3", 0.2264], ["Lu", "1b", 0, 0, 0.5], ["P", "2d", "1/3", "2/3", 0.6967], ["O", "2d", "1/3", "2/3", 0.8714], ["O", "6i", 0.1865, 0.8135, 0.6382]], "relaxed_in": "r²SCAN", "starting_structure": "a guess, made by putting other elements into a known structure and scaling its cell"}, "values": {"host_band_gap_eV": 6.08, "stable_charges": [2, 1, 0], "further_charges_may_be_stable": true, "transition_levels": [{"charges": "+2/+1", "above_valence_band_eV": 1.64, "below_conduction_band_eV": 4.45}, {"charges": "+1/0", "above_valence_band_eV": 2.87, "below_conduction_band_eV": 3.22}], "formation_energy_with_fermi_level_at_valence_band_top_eV": {"+2": -3.47, "+1": -1.83, "0": 1.03}, "formation_energy_with_fermi_level_in_mid_gap_eV": 1.03, "growth_for_these_energies": {"favours_the_defect": "most", "chemical_potentials_from_elements_at_0_K_eV": {"O": -3.9}, "in_equilibrium_with": ["solid Fr₃PO₄ (structure by analogy)", "solid Lu₂O₃ from the Materials Project", "solid Fr₂P₃ (structure by analogy)"]}, "opposite_growth": {"chemical_potentials_from_elements_at_0_K_eV": {"O": -1.1}, "in_equilibrium_with": ["O₂ gas at 1000 K and 1 bar"], "adds_to_formation_energy_eV": 2.8}, "unpaired_electrons": {"+2": 0, "+1": 1, "0": 0}, "capture_of_a_carrier": {"charge_before": 1, "captures": "electron", "zero_phonon_line_eV": 3.22, "relaxation_energy_eV": 1.74, "mean_phonon_energy_meV": 68, "huang_rhys_factor": null, "classical_barrier_to_nonradiative_capture_eV": 0.31, "emission_peak_if_radiative_eV": 1.48, "emission_width_at_300_K_eV": 0.87}}, "ground_state": {"method": "r²SCAN", "program": "our DFT code", "energy_above_hull_meV_per_atom": 0, "magnetic_order": "none"}, "notes_on_the_results": {"notes": ["Charges from +2 to 0 were calculated, in a supercell of 56 atoms whose images lie 10.5 Å apart. There, at one mean-value k-point, away from Γ, VASP relaxed six defect structures with PBEsol, and then, with r²SCAN, the best at each charge that the defect held. A relaxation stops, often at its first step in the second functional, once it is predicted to gain under 4 meV more in the first or 8 meV in the second, and that gain is counted. One that runs out of steps may have up to 50 meV left. The size correction (after Kumagai and Oba) uses a static permittivity of 9.5 to 11.4 by axis. Of two sites it is on the one that is lowest at a charge of +2, by 0.20 eV in PBEsol. Its other charges were started only there, and on another site its levels may differ.", "Aligned by the mean electrostatic potential, HSE06's valence-band top lies 0.81 eV below r²SCAN's, and its conduction-band bottom 0.09 eV above r²SCAN's, whose gap is 5.17 eV with the supercell's settings. These values leave out spin–orbit coupling, which hardly changes the ground state's gap. Unless it is said below, a deep level stays put while those edges move, so its depth changes by that edge's shift.", "At a charge of +2, its nearest P (at first 1.53 Å away) moves about 0.55 Å outwards. At a charge of +1, with one unpaired electron and 92% of the atoms' spin on one P and three O, its nearest P (at first 1.53 Å away) moves about 0.85 Å outwards. At a charge of 0, its nearest P (at first 1.53 Å away) moves about 0.1 Å inwards.", "At a charge of +1 the defect can capture an electron from the conduction-band bottom, which frees 3.22 eV. The atoms then move, by 9.7 amu^½ Å in mass-weighted distance, and give 1.74 eV to phonons, so the emission peaks at 1.48 eV. Of that relaxation, 0.41 eV is the correction for the cell's size, mostly for the ions' polarisation beyond it. The motion and its forces are only those within the cell. By the forces that set off that motion, the phonons' mean energy is 68 meV, and so the Huang–Rhys factor is 26. That makes the band 0.81 eV wide at half its height in the cold, and 0.87 eV at 300 K. The two states' parabolas cross 0.31 eV up, which is the classical barrier to capture without light. Any error in HSE06's gap passes into these energies. Stiff modes rule the phonons' mean energy, and far softer ones the atoms' motion, so that Huang–Rhys factor can't be trusted. In our tests in GaN, this method's emission peaks were 0.15 to 0.9 eV too low.", "No run was made at a negative charge, since the search stops where PBEsol shows no level of the defect's own for more electrons, so such a state isn't ruled out.", "At a charge of +2, the P that has lost its O may regain a fourth bond by sharing an anion from nearby. Two thirds of such vacancies relaxed to that form in our runs, but no starting structure had it, and this one may have missed it. Of eight that missed it and were repeated in a larger supercell, two reached it there, in zircon-type YVO₄ and ScVO₄, and their energies fell by 1.7 and 1.0 eV. So here the energy at +2 may be too high, and a level too low or missing.", "O₂ is taken as no richer than at 1000 K and 1 bar, and all else is at 0 K. With the Fermi level less than 1.83 eV above the valence-band top its energy is below zero, so it would form until it had pushed the Fermi level back.", "HSE06 often makes so wide a gap too narrow, by a few tenths of an eV or, in the widest, by over 2 eV, so levels may lie further from one edge or both than is given, and one just inside the true gap may be missed. The edges' error also passes into the formation energies of charged states, and of those with a shallow or localised carrier."]}, "run_times": {"this_property": ["Our DFT code, r²SCAN single point (14 atoms, 48 k-points): 12 s on 4 vCPUs (Intel Xeon).", "Our DFT code, HSE06 single point with band energies (14 atoms, 36 k-points, bands at 2 k-points): 2.6 min on 16 vCPUs (Intel Xeon).", "Our DFT code, r²SCAN single point with band energies (14 atoms, 100 k-points, bands at 4 k-points): 16 s on 4 vCPUs (Intel Xeon).", "Our DFT code, r²SCAN DFPT Γ-point phonons, permittivity and Born charges with their ground state (14 atoms, 48 k-points, 4×4×4 k-mesh for the field's response in a reduced basis): 3.2 min on 16 vCPUs (AMD EPYC).", "pydefect, finite-size charge corrections, 8 runs: 2 to 3 s each on 4 vCPUs, summing to 19 s.", "Its runs, timed or not, include those on the perfect crystal, and any on an element, but not those behind its hull of competing phases."]}}